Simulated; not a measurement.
{"formula": "FeSbS", "space_group": "P2_1/c", "property": "point defect", "of": {"defect": "interstitial H"}, "method": {"name": "HSE06 supercell at one k-point, with the atoms held where r²SCAN left them after a search in PBEsol, and corrected for its size", "program": "VASP 6.6.1, with our DFT code for the band gap and the permittivities, and pydefect 0.10.1 for the correction", "known_error": "Hydrogen's levels were 0.09 eV from measured ones on average in eight semiconductors."}, "notes": ["Charges from +1 to −1 were calculated, in a supercell of 72 atoms whose images lie 11.2 Å apart. There, at one mean-value k-point, away from Γ, VASP relaxed 14 defect structures with PBEsol, and then, with r²SCAN, the best at each charge that the defect held. A relaxation stops, often at its first step in the second functional, once it is predicted to gain under 4 meV more in the first or 8 meV in the second, and that gain is counted. One that runs out of steps may have up to 50 meV left. The size correction (after Kumagai and Oba) uses a static permittivity of 33 to 35 by axis.", "VASP then ran HSE06 on three of the defect's structures and on the perfect cell, with the atoms held. Those are the states that were stable in r²SCAN or might become so, and the hybrid hasn't tested any other charge. The valence-band top is the perfect cell's highest level, moved by r²SCAN's step from its k-point to the true top, and the gap of 1.3 eV is HSE06's by our DFT code. These values leave out spin–orbit coupling, which hardly changes the ground state's gap.", "HSE06 may make the gap of a non-magnetic compound of Fe far too wide, as it does pyrite's by over 1 eV, so levels may lie nearer one edge or both than is given."], "caution": "Some of these results are doubtful; see the notes after them.", "structure": {"cell": {"a": 6.018, "b": 5.908, "c": 5.996, "beta": 112.19}, "sites": [["Fe", "4e", 0.1986, 0.0169, 0.1972], ["Sb", "4e", 0.3527, 0.6319, 0.1305], ["S", "4e", 0.1415, 0.137, 0.8288]], "relaxed_in": "r²SCAN", "starting_structure": "a measured one from the Crystallography Open Database"}, "values": {"host_band_gap_eV": 1.31, "stable_charges": null, "transition_levels": null}, "ground_state": {"method": "r²SCAN", "program": "our DFT code", "energy_above_hull_meV_per_atom": 114, "magnetic_order": "none"}, "notes_on_the_results": {"notes": ["The defect seems to be neutral at every Fermi level, with no level found in the gap. No positive state was found to be stable in the gap. No negative state was found to be stable in the gap.", "Counting from the valence-band top, the study from r²SCAN's energies, in the same gap, has (+1/0) shallow, about 0.044 eV from the conduction-band bottom by a hydrogen-like model.", "At a charge of 0, with one unpaired electron, it has 1 Fe at 1.53 Å.", "At a charge of 0, HSE06 leaves a force of 2.0 eV/Å, net of any in the perfect cell, on an atom, so that state might gain up to some tenths of an eV by relaxing. At a charge of 0 a carrier has a wide orbital, which in so small a cell gains up to 0.11 eV too much by exchange with itself, so it may be bound that much less.", "At a charge of 0 the host's own atoms have taken moments in the hybrid, which the runs without spin lack. That can make it far too stable, so these levels and energies can't be trusted.", "In our runs such a defect very seldom keeps an odd electron at every Fermi level, so another stable charge and its level may well have been missed. Only its likeliest places were calculated, so a lower one may have been missed. Only the nearest neighbours are listed, so longer bonds may be left out.", "The remaining notes are on the crystal's structure and ground state.", "Without spin–orbit coupling, a narrow gap in r²SCAN of a compound of Sb, Te, Hg or Tl can be too wide as well as too narrow."]}, "run_times": {"this_property": ["Our DFT code, r²SCAN single point (12 atoms, 48 k-points): 9 s on 4 vCPUs (AMD EPYC).", "Our DFT code, HSE06 single point with band energies (12 atoms, 80 k-points, bands at 4 k-points): 2.6 min on 16 vCPUs (AMD EPYC).", "Our DFT code, HSE06 single point (12 atoms, 80 k-points): 82 s on 16 vCPUs (AMD EPYC).", "Our DFT code, r²SCAN single point with band energies (12 atoms, 96 k-points, bands at 4 k-points): 12 s on 4 vCPUs (AMD EPYC).", "Our DFT code, r²SCAN DFPT Γ-point phonons, permittivity and Born charges with their ground state (12 atoms, 120 k-points, further k-points of its own for the field's response): 58 s on 16 vCPUs (AMD EPYC).", "pydefect, finite-size charge corrections, 16 runs: 2 to 4 s each on 4 vCPUs (AMD EPYC), summing to 50 s.", "Its runs, timed or not, include those on the perfect crystal, and the semilocal search for the defect's structures."]}}